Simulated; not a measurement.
{"formula": "Al3BC3", "space_group": "P6_3cm", "property": "phonon spectrum", "method": {"name": "harmonic phonons by finite displacements in r²SCAN", "program": "The DFT code for the forces and phonopy 4.13 for the interpolation, with our own scripts for the force constants and sums", "known_error": "In our tests of r²SCAN on insulators without moments, the highest optical frequency at Γ, without any longitudinal shift, was typically 1.3% from the measured one (91 crystals) and the entropy at 298 K 1.2% (62), with nine in ten within about 6 and 4%, but one soft polar mode was 30% too low."}, "notes": ["The force constants are from frozen waves at 4 distinct wavevectors, on a superlattice that is at least 11 Å across.", "The LO–TO splitting is from Born charges and ε∞ found by perturbation theory with r²SCAN.", "The sums over the modes are given whether or not the crystal survives to each temperature, and leave out anharmonicity and thermal expansion.", "An instability between the calculated wavevectors could be missed, as could a weak one to a uniform strain.", "The Debye temperature is that of a Debye spectrum with the same mean frequency, and can lie far from the usual one, which rests on the sound waves.", "The dispersion's lines are in the reciprocal axes of the conventional cell, and run from Γ up to the wave that doubles the primitive cell. A point with * is interpolated, which is least sure for the lowest branches, and can make a real mode imaginary. At ζ = 0 the longitudinal modes have their shift for that direction. Only the lowest and the highest modes are listed, and … stands for the rest.", "The remaining notes are on the crystal's structure and ground state.", "The gap in r²SCAN is typically 20 to 30% too narrow, by our tests."], "values": {"has_imaginary_modes": false, "highest_frequency_cm-1": 1675, "optical_frequencies_at_gamma_cm-1": [48, 48, 126, 159, 159, 177, 177, 193, 196, 213, 237, 246, 246, 251, 251, 253, 258, 283, 283, 284, 284, 290, 291, 291, 294, 294, 305, 319, 319, 320, 320, 359, 359, 359, 359, 363, 363, 365, 404, 414, 426, 426, 427, 429, 429, 431, 437, 437, 441, 441, 447, 452, 457, 457, 458, 458, 463, 472, 472, 475, 475, 489, 492, 496, 521, 521, 521, 521, 564, 564, 565, 565, 566, 579, 579, 591, 591, 600, 600, 614, 614, 655, 655, 656, 656, 678, 678, 683, 683, 683, 686, 688, 688, 690, 690, 691, 691, 694, 694, 699, 702, 734, 734, 734, 734, 762, 768, 768, 768, 768, 850, 1024, 1024, 1036, 1036, 1068, 1069, 1504, 1510, 1523, 1527, 1585, 1675], "frequencies_at_zone_boundary_cm-1": {"A": [32, 32, 32, 32, 123, 123, 152, 152, 168, 168, 168, 168, 215, 215, 248, 248, 248, 248, 281, 281, 281, 281, 298, 298, 298, 298, 308, 308, 310, 310, 317, 317, 317, 317, 324, 324, 360, 360, 360, 360, 384, 384, 428, 428, 428, 428, 428, 428, 439, 439, 439, 439, 445, 445, 457, 457, 457, 457, 468, 468, 473, 473, 473, 473, 475, 475, 523, 523, 523, 523, 551, 551, 564, 564, 564, 564, 582, 582, 582, 582, 610, 610, 610, 610, 656, 656, 656, 656, 680, 680, 680, 680, 689, 689, 690, 690, 690, 690, 692, 692, 692, 692, 701, 701, 734, 734, 734, 734, 768, 768, 768, 768, 850, 850, 1024, 1024, 1036, 1036, 1069, 1069, 1507, 1507, 1526, 1526, 1675, 1675], "M": [152, 153, 158, 167, 174, 181, 185, 185, 186, 194, 195, 195, 209, 229, 240, 243, 249, 253, 262, 264, 266, 267, 273, 276, 293, 294, 299, 302, 308, 321, 325, 327, 327, 334, 336, 341, 344, 348, 349, 350, 351, 375, 376, 377, 377, 380, 389, 393, 418, 422, 436, 445, 452, 452, 452, 454, 456, 458, 462, 464, 467, 477, 491, 493, 494, 494, 500, 500, 504, 511, 513, 556, 559, 560, 562, 573, 576, 578, 602, 606, 611, 618, 628, 637, 656, 657, 662, 666, 666, 671, 675, 679, 680, 684, 692, 695, 702, 703, 703, 704, 712, 717, 724, 728, 740, 746, 754, 764, 769, 779, 795, 800, 800, 804, 1029, 1031, 1034, 1038, 1056, 1060, 1521, 1522, 1533, 1548, 1556, 1569], "L": [154, 154, 159, 159, 186, 186, 187, 187, 190, 190, 196, 196, 210, 210, 242, 242, 256, 256, 258, 258, 267, 267, 270, 270, 298, 298, 299, 299, 322, 322, 323, 323, 330, 330, 343, 343, 346, 346, 350, 350, 351, 351, 376, 376, 377, 377, 405, 405, 406, 406, 445, 445, 452, 452, 454, 454, 458, 458, 469, 469, 476, 476, 479, 479, 496, 496, 499, 499, 505, 505, 546, 546, 558, 558, 562, 562, 575, 575, 607, 607, 619, 619, 627, 627, 657, 657, 664, 664, 668, 668, 680, 680, 682, 682, 692, 692, 702, 702, 704, 704, 714, 714, 727, 727, 742, 742, 762, 762, 772, 772, 798, 798, 802, 802, 1030, 1030, 1036, 1036, 1058, 1058, 1522, 1522, 1541, 1541, 1563, 1563]}, "dispersion_cm-1": {"(ζ, 0, 0)": {"ζ = 0": [0, 0, 0, 48, 48, 126, 159, 159, 177, 177, 193, 196, 213, 237, 246, 246, 251, 251, 253, 258, 283, 283, 284, "…", 1510, 1523, 1527, 1585, 1675], "ζ = 1/4*": [78, 102, 116, 136, 158, 162, 164, 179, 185, 192, 209, 213, 230, 235, 238, "…", 1515, 1529, 1530, 1572, 1625], "ζ = 1/2": [152, 153, 158, 167, 174, 181, 185, 185, 186, 194, 195, 195, 209, 229, 240, "…", 1522, 1533, 1548, 1556, 1569]}, "(ζ, ζ, 0)": {"ζ = 0": [0, 0, 0, 48, 48, 126, 159, 159, 177, 177, 193, 196, 213, 237, 246, 246, 251, 251, 253, 258, 283, 283, 284, "…", 1510, 1523, 1527, 1585, 1675], "ζ = 1/3*": [159, 159, 164, 164, 168, 172, 172, 180, 183, 183, 193, 202, 202, 204, 241, 242, 242, 248, 248, 255, 263, 264, 264, "…", 1059, 1528, 1528, 1536, 1536, 1554, 1562], "ζ = 1/2": [152, 153, 158, 167, 174, 181, 185, 185, 186, 194, 195, 195, 209, 229, 240, "…", 1522, 1533, 1548, 1556, 1569]}, "(0, 0, ζ)": {"ζ = 0": [0, 0, 0, 48, 48, 126, 159, 159, 177, 177, 193, 204, 213, 237, 246, 246, 251, 251, 253, 258, 283, 283, 284, 284, "…", 1510, 1523, 1529, 1675, 1675], "ζ = 1/4*": [17, 17, 44, 44, 62, 133, 162, 162, 174, 174, 177, 178, 207, 227, 246, 246, 250, 250, 276, 278, 281, 281, "…", 1509, 1524, 1528, 1675, 1675], "ζ = 1/2": [32, 32, 32, 32, 123, 123, 152, 152, 168, 168, 168, 168, 215, 215, 248, 248, 248, 248, 281, 281, 281, 281, 298, 298, 298, 298, 308, 308, 310, 310, 317, 317, 317, 317, 324, 324, 360, 360, 360, 360, 384, 384, 428, 428, "…", 1036, 1036, 1069, 1069, 1507, 1507, 1526, 1526, 1675, 1675]}}, "density_of_states": {"bin_width_cm-1": 100, "percent_of_modes": [1, 7, 13, 15, 17, 10, 15, 12, 1, 0, 5, 0, 0, 0, 0, 4, 0]}, "mean_frequency_cm-1": 546, "mean_frequency_by_element_cm-1": {"Al": 369, "B": 703, "C": 671}, "debye_temperature_of_the_mean_frequency_K": 1048, "widest_gap_cm-1": 435, "branch_groups": [{"branches": 84, "range_cm-1": [0, 637], "kinetic_energy_percent": {"Al": 60, "C": 26, "B": 14}}, {"branches": 30, "range_cm-1": [655, 850], "kinetic_energy_percent": {"C": 81, "Al": 12}}, {"branches": 4, "range_cm-1": [1024, 1038], "kinetic_energy_percent": {"C": 99}}, {"branches": 2, "range_cm-1": [1056, 1069], "kinetic_energy_percent": {"C": 98}}, {"branches": 4, "range_cm-1": [1504, 1548], "kinetic_energy_percent": {"B": 67, "C": 33}}, {"branches": 2, "range_cm-1": [1554, 1675], "kinetic_energy_percent": {"B": 66, "C": 34}}], "zero_point_energy_meV_per_atom": 101.6, "vibrational_free_energy_meV_per_atom": {"50 K": 102, "100 K": 101, "200 K": 97, "298 K": 89, "600 K": 32, "1000 K": -93}, "vibrational_entropy_J_per_K_mol_atoms": {"50 K": 0.2, "100 K": 1.5, "200 K": 6.1, "298 K": 11.2, "600 K": 24.1, "1000 K": 35.6}, "isochoric_heat_capacity_J_per_K_mol_atoms": {"50 K": 0.7, "100 K": 3.6, "200 K": 10.4, "298 K": 15.1, "600 K": 21.2, "1000 K": 23.4}, "isochoric_specific_heat_at_298_K_J_per_g_K": 0.83, "mean_on_site_force_constant_N_per_m": {"Al": 255, "B": 452, "C": 374}, "rms_displacement_along_one_axis_at_298_K_Å": {"Al": 0.066, "B": 0.071, "C": 0.066}, "rms_displacement_along_one_axis_at_0_K_Å": {"Al": 0.046, "B": 0.056, "C": 0.052}, "rms_displacement_by_axis_at_298_K_Å": {"Al": {"c": 0.07, "perpendicular to c": 0.064}, "B": {"c": 0.066, "perpendicular to c": 0.073}, "C": {"c": 0.064, "perpendicular to c": 0.068}}}, "structure": {"cell": {"a": 5.901, "c": 15.854}, "sites": [["Al", "2a", 0, 0, 0], ["Al", "4b", "1/3", "2/3", 0.0288], ["Al", "6c", 0.3201, 0, 0.1442], ["Al", "6c", 0.3474, 0, 0.8894], ["B", "2a", 0, 0, 0.2767], ["B", "4b", "1/3", "2/3", 0.2608], ["C", "2a", 0, 0, 0.186], ["C", "2a", 0, 0, 0.3665], ["C", "4b", "1/3", "2/3", 0.1702], ["C", "4b", "1/3", "2/3", 0.3512], ["C", "6c", 0.3331, 0, 0.0169]], "relaxed_in": "r²SCAN", "starting_structure": "a calculated one from the Alexandria database"}, "ground_state": {"method": "r²SCAN", "program": "dft", "energy_above_hull_meV_per_atom": 0, "magnetic_order": "none"}, "notes_on_the_results": {"notes": ["The optical frequencies at Γ are without the shift of the longitudinal modes, which takes none above the highest.", "The zone's boundary is listed only where a wave doubles the cell. The softest mode there has 65% of its kinetic energy on Al and 30% on C, and moves the atoms mostly perpendicular to c."]}, "run_times": {"this_property": ["r²SCAN single point (42 atoms, 72 k-points): 49 s on 4 vCPUs (AMD EPYC).", "r²SCAN single point, 113 runs: from 11 s (42 atoms, 72 k-points) to 57 s (84 atoms, 36 k-points) on 16 vCPUs (AMD EPYC), summing to 76 min.", "r²SCAN DFPT permittivity and Born charges with their ground state (42 atoms, 50 k-points, further k-points of its own for the field's response): 35 s on 16 vCPUs (AMD EPYC).", "phonopy, phonon spectrum and thermal properties from given force constants (42 atoms): 14 s on 4 vCPUs (Intel Xeon).", "phonopy, phonon density of states from given force constants (42 atoms): 3 s on 4 vCPUs (Intel Xeon).", "phonopy, phonon dispersion from given force constants (42 atoms): 3 s on 4 vCPUs (Intel Xeon).", "Together these used 21 vCPU-hours."]}}